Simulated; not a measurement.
{"formula": "Au2Zn3Sn2", "space_group": "P6_3/mmc", "property": "Mössbauer parameters", "of": {"nucleus": "119Sn"}, "method": {"name": "r²SCAN", "program": "dft", "known_error": "In our tests its isomer shifts missed 27 measured ones by 0.12 mm/s on average, and its splittings were typically a quarter off, and too large for tin(II)."}, "notes": ["The parameters are for atoms at rest. Velocities are for the γ ray of 23.87 keV. The splitting has the sign of eQVzz, for the excited level's tabulated quadrupole moment Q of −132 mb (Stone, IAEA, INDC(NDS)-0833, 2021).", "The isomer shift is against CaSnO₃ or SnO₂, from the density at the nucleus by a straight line that is fitted to the measured shifts of 27 sites. How well it ranks similar crystals hasn't been tested.", "Spin–orbit coupling is left out, which can move the gradients at and beside Au and Sn. In our tests it moved some heavy elements' by next to nothing, and Bi's in Bi₂Se₃ by over half.", "The remaining notes are on the crystal's structure and ground state.", "r²SCAN puts grey tin, the reference for Sn, about 0.1 eV per atom too far below white tin, the metal (against the real difference in Mehl et al., arXiv:2010.07168). So a metal's formation energy can be about 0.1 eV too high for each Sn atom, as our fit to measured intermetallics also finds, with a wide scatter. That changes its energy above the hull only where elemental Sn is a competing phase."], "values": {"sites": {"Sn": {"isomer_shift_mm_per_s": 2.37, "quadrupole_splitting_mm_per_s": -0.09, "Vzz_1e21_V_per_m2": 1.13, "asymmetry": 0, "Vzz_axis": "along c (towards a neighbouring Au)"}}}, "structure": {"cell": {"a": 4.491, "c": 15.841}, "sites": [["Au", "2a", 0, 0, 0], ["Au", "2c", "1/3", "2/3", 0.25], ["Zn", "2d", "1/3", "2/3", 0.75], ["Zn", "4e", 0, 0, 0.1695], ["Sn", "4f", "1/3", "2/3", 0.0725]], "relaxed_in": "r²SCAN", "starting_structure": "a calculated one, made by putting other elements into a structure from the Materials Project or the Crystallography Open Database and relaxing it with the learned potential PET-OMat"}, "ground_state": {"method": "r²SCAN", "program": "dft", "energy_above_hull_meV_per_atom": 60, "magnetic_order": "none"}, "notes_on_the_results": {"notes": ["At Sn, a coarser mesh of k-points changes the quadrupole splitting by 0.01 mm/s.", "By Löwdin's projections, Sn's valence shell holds 1.72 s and 2.99 p electrons, of which the p orbital along the axis of Vzz holds 0.98 electrons, and the two across it 1.01 each on average. These counts move charge from anions to cations, so they compare only between sites with like neighbours, and to about 0.03 electron. In our tests an imbalance of under 0.2 electron followed the gradient poorly. In a few test crystals an s electron was worth about +3.6 mm/s of shift, and a p electron −0.4."]}, "run_times": {"this_property": ["r²SCAN single point with electric field gradients (14 atoms, 784 k-points): 13 s on 16 vCPUs (AMD EPYC).", "r²SCAN single point with electric field gradients (14 atoms, 484 k-points): 39 s on 4 vCPUs (Intel Xeon).", "r²SCAN single point (14 atoms, 484 k-points): 69 s on 4 vCPUs (Intel Xeon).", "Together these used 11 vCPU-minutes."]}}